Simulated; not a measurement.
{"material": "amorphous SiO₂/largely crystalline HfO₂ with an oxide layer of 50% Cs and 50% Te", "family": "dipole layers between amorphous silica and largely crystalline hafnia", "design": {"dopant": "Te", "codopant": "Cs", "share": 50}, "added_cations_1e14_per_cm2": {"Cs": 3.63, "Te": 3.63}, "method": "Learned potentials made this structure. NEP89 quenched the two films, and PET-MAD relaxed them, and then, with every mass set to 25 u, melted the middle of the stack at 5000 K, held it at 3200 K for 4.5 ps, cooled it to 1400 K in 9 ps and then to 100 K, and relaxed it. r²SCAN at 500 eV (PAW, Γ point, dipole correction) then relaxed it for up to 12 steps, towards 0.12 eV/Å. Atoms tagged 0 stayed where the potentials put them, and those tagged 2 moved as one body. The undoped stacks' and crystalline oxides' values were calculated beforehand in the DFT code, with the same PAW files. A threshold shift is the vacuum step of a blank, which is the same stack with a layer of HfO₂, less this stack's.", "check_against_measurements": "This method missed its check: for six elements, differences between mean shifts were 0.32 V off, where 0.25 was allowed and predicting no change gives 0.44. That supports a large change's direction, and not its size. The other quantities are unchecked. No measured shift was compared for Cs. No measured shift was compared for Te.", "limits": "There is no silicon channel, gate metal or fixed charge, and the layer was put at the interface by hand. The potentials have no explicit long-range electrostatics. PET-MAD's energies favour large dipoles more than r²SCAN's do, so it probably exaggerates differences between layers. The slab's free faces can set its gap. The melt's height is fixed by an assumed volume for each oxide, which the added thickness mostly repeats.", "note": "This is one small glass. Its step scatters from glass to glass by 0.6 to 1.2 V, depending on the layer, so only the mean of many is a prediction. A state's shares are as the DFT code divides it among the atoms, and another division would give other shares.", "zero_of_the_shifts": "The blank only adds HfO₂ to HfO₂, which should shift nothing, yet its vacuum step lies 0.26 ± 0.05 V from that of the stack with no layer, for an unknown cause. So the zero of these shifts is unsure by about that much, and those from the blank were mostly more negative than the measured ones.", "threshold_shift_of_all_cells_V": {"mean": -1.445, "standard_error": 0.093, "cells": 127, "mean_from_the_stack_with_no_layer": -1.183}, "r2SCAN": {"vacuum_step_hafnia_less_silica_eV": -0.545, "slab_gap_eV": 3.365, "highest_filled_state_shares": {"O": 0.77, "Si": 0.0, "Hf": 0.03, "Te": 0.19, "Cs": 0.0}, "lowest_empty_state_shares": {"O": 0.46, "Si": 0.0, "Hf": 0.04, "Te": 0.46, "Cs": 0.05}, "threshold_shift_V": -1.073, "largest_force_left_eV_per_angstrom": 0.379, "dopants": {"Cs": {"effective_coordination_number": 5.33, "oxygen_bond_angstrom": 3.112, "share_of_its_oxygens_on_Si": 0.45, "share_of_its_oxygens_on_Hf": 0.5}, "Te": {"effective_coordination_number": 3.32, "oxygen_bond_angstrom": 1.93, "share_of_its_oxygens_on_Si": 0.0, "share_of_its_oxygens_on_Hf": 0.85}}, "Si_O_Si_bridges": 47, "oxygens_on_one_Si": 2, "O_O_bonds": 0}, "structure_from_the_learned_potentials": {"cell_angstrom": [10.5, 10.5, 30.0], "elements": "O O O O Si O Si O O O O O Si O O Si Si Si O Si Si O O O Si O Si O O Si O O O Si O O O O O Si Si O O Si O O O O O Si Si O O O O O O Si Si O Si O O O Si Si O O Si O O Si O O Hf Hf O O O O O O O O O Hf Hf O Hf O Hf Hf Hf Hf O O Hf O Hf O O O O O O O O Hf Hf O Hf Hf Hf O O O Hf O O O O O O Hf O Hf O O O O O O Hf Hf O O O Hf O O O O Hf Hf O Te Te O O Cs O O Te Cs O Cs O O O O Te Cs", "tags": "101100001101111010111001000011101101111100010001011101000000111001010010112112121122211212111222212212111212222211222221211211111212212111122212111111111111111111", "positions_angstrom": [[4.943, 7.614, 12.272], [8.443, 6.073, 7.639], [6.453, 5.323, 12.155], [4.902, 10.085, 11.563], [9.724, 2.888, 8.121], [2.887, 0.908, 7.825], [4.263, 3.494, 6.793], [10.034, 6.24, 5.629], [0.893, 9.023, 9.924], [1.819, 2.008, 12.887], [4.219, 4.968, 6.126], [9.538, 6.753, 9.962], [3.473, 1.819, 9.094], [5.633, 6.589, 9.938], [2.772, 5.139, 12.98], [7.697, 0.242, 5.65], [1.296, 2.37, 11.457], [8.454, 5.959, 6.006], [8.197, 3.171, 11.881], [2.22, 5.221, 11.521], [6.119, 6.795, 11.475], [3.634, 6.554, 7.988], [2.22, 6.694, 5.823], [10.221, 1.626, 11.387], [1.938, 1.7, 6.739], [7.77, 4.581, 5.416], [6.352, 8.117, 5.91], [4.83, 7.526, 5.766], [7.816, 4.901, 10.002], [5.924, 0.331, 10.494], [9.035, 5.683, 12.274], [3.028, 2.708, 6.037], [8.919, 8.964, 8.894], [8.972, 5.541, 9.048], [8.655, 2.882, 6.933], [8.909, 2.092, 9.301], [2.425, 8.892, 12.122], [1.182, 3.981, 11.147], [2.314, 1.85, 10.228], [8.686, 1.932, 10.894], [7.491, 9.409, 8.293], [9.236, 10.458, 5.207], [0.541, 7.594, 7.724], [1.175, 8.175, 11.284], [6.641, 9.567, 5.178], [3.904, 3.24, 8.385], [10.012, 4.357, 8.755], [6.481, 9.714, 9.503], [6.643, 8.289, 7.493], [4.041, 6.615, 9.536], [7.878, 4.71, 11.617], [3.624, 8.124, 10.064], [7.672, 0.173, 7.284], [10.173, 8.217, 12.065], [0.144, 10.117, 7.492], [0.609, 8.67, 5.323], [5.844, 3.1, 6.622], [0.024, 8.908, 8.572], [0.727, 7.261, 6.124], [7.322, 1.73, 5.098], [9.09, 7.128, 11.487], [1.379, 6.607, 11.193], [3.374, 5.388, 10.339], [1.306, 0.767, 5.566], [0.179, 10.134, 5.861], [3.977, 8.736, 11.533], [0.671, 2.4, 7.539], [7.536, 7.642, 11.532], [3.73, 6.478, 6.39], [7.495, 7.1, 5.364], [4.913, 1.343, 9.733], [7.357, 3.101, 6.005], [8.082, 3.978, 19.925], [5.734, 2.804, 18.903], [7.478, 7.097, 24.474], [1.271, 3.464, 20.744], [10.442, 3.37, 19.262], [8.626, 1.848, 24.902], [5.824, 5.186, 18.068], [8.952, 3.599, 23.089], [7.569, 1.819, 21.118], [10.325, 8.887, 21.258], [3.376, 5.344, 24.899], [0.978, 3.595, 22.896], [0.939, 8.847, 24.854], [1.168, 0.092, 20.75], [3.812, 8.904, 19.506], [8.627, 8.846, 24.902], [8.971, 1.902, 19.63], [6.227, 3.6, 22.889], [6.947, 6.904, 17.729], [3.86, 1.74, 19.408], [1.159, 7.207, 20.752], [7.478, 3.598, 24.475], [3.382, 8.851, 24.898], [6.186, 8.849, 24.843], [4.818, 8.85, 23.368], [5.016, 1.895, 21.191], [10.07, 8.848, 23.38], [3.381, 1.848, 24.898], [10.302, 7.277, 19.281], [3.698, 3.598, 23.081], [3.713, 9.042, 17.171], [5.012, 8.808, 21.247], [7.84, 6.593, 19.636], [3.702, 7.098, 23.089], [8.265, 8.395, 17.674], [4.817, 1.85, 23.368], [7.481, 0.096, 24.475], [0.937, 1.849, 24.856], [10.069, 1.849, 23.381], [2.231, 3.596, 24.478], [6.48, 0.103, 20.762], [0.977, 5.332, 18.007], [8.95, 7.101, 23.083], [6.181, 5.349, 24.846], [2.231, 7.098, 24.479], [6.228, 7.096, 22.887], [0.98, 7.101, 22.895], [7.579, 8.848, 20.946], [3.701, 0.1, 23.082], [5.434, 5.338, 21.183], [8.264, 5.216, 17.353], [2.236, 0.097, 24.48], [2.574, 0.063, 19.044], [6.325, 7.179, 20.8], [10.331, 5.362, 21.15], [10.343, 1.825, 21.28], [5.098, 0.034, 19.299], [0.934, 5.352, 24.847], [2.693, 3.375, 19.11], [8.624, 5.35, 24.898], [4.815, 5.347, 23.37], [6.364, 3.522, 20.773], [6.185, 1.851, 24.842], [2.381, 1.745, 20.941], [2.266, 5.356, 20.543], [9.557, 5.291, 19.168], [7.822, 0.179, 19.239], [8.954, 0.098, 23.089], [0.98, 0.097, 22.899], [6.229, 0.097, 22.889], [9.021, 8.951, 19.473], [10.065, 5.351, 23.374], [8.231, 2.467, 17.75], [6.802, 3.695, 17.375], [2.715, 0.23, 16.653], [3.902, 1.548, 17.235], [5.469, 7.662, 18.993], [0.289, 0.011, 13.944], [5.848, 7.494, 16.059], [7.319, 0.991, 11.115], [2.769, 5.399, 18.586], [0.719, 4.727, 15.022], [3.416, 0.006, 14.955], [6.631, 0.094, 16.613], [3.148, 6.341, 16.263], [2.552, 7.338, 19.106], [10.283, 0.129, 19.272], [2.358, 8.912, 20.993], [4.045, 7.78, 15.586], [4.429, 2.83, 13.621]]}, "structure_after_r2SCAN": {"cell_angstrom": [10.5, 10.5, 30.0], "elements": "O O O O Si O Si O O O O O Si O O Si Si Si O Si Si O O O Si O Si O O Si O O O Si O O O O O Si Si O O Si O O O O O Si Si O O O O O O Si Si O Si O O O Si Si O O Si O O Si O O Hf Hf O O O O O O O O O Hf Hf O Hf O Hf Hf Hf Hf O O Hf O Hf O O O O O O O O Hf Hf O Hf Hf Hf O O O Hf O O O O O O Hf O Hf O O O O O O Hf Hf O O O Hf O O O O Hf Hf O Te Te O O Cs O O Te Cs O Cs O O O O Te Cs", "tags": "101100001101111010111001000011101101111100010001011101000000111001010010112112121122211212111222212212111212222211222221211211111212212111122212111111111111111111", "positions_angstrom": [[4.971, 7.582, 12.229], [8.443, 6.073, 7.639], [6.462, 5.325, 12.137], [4.93, 10.078, 11.579], [9.724, 2.888, 8.121], [2.887, 0.908, 7.825], [4.263, 3.494, 6.793], [10.034, 6.24, 5.629], [0.898, 8.995, 9.919], [1.857, 1.923, 12.889], [4.219, 4.968, 6.126], [9.589, 6.751, 9.958], [3.469, 1.82, 9.097], [5.629, 6.554, 9.897], [2.993, 5.086, 12.937], [7.697, 0.242, 5.65], [1.304, 2.354, 11.489], [8.454, 5.959, 6.006], [8.209, 3.183, 11.869], [2.277, 5.226, 11.553], [6.132, 6.788, 11.422], [3.634, 6.554, 7.988], [2.22, 6.694, 5.823], [10.234, 1.646, 11.397], [1.938, 1.7, 6.739], [7.77, 4.581, 5.416], [6.352, 8.117, 5.91], [4.83, 7.526, 5.766], [7.831, 4.924, 10.0], [5.927, 0.323, 10.497], [9.044, 5.706, 12.267], [3.028, 2.708, 6.037], [8.918, 8.959, 8.89], [8.989, 5.553, 9.048], [8.655, 2.882, 6.933], [8.925, 2.086, 9.304], [2.414, 8.962, 12.104], [1.213, 3.985, 11.262], [2.311, 1.885, 10.226], [8.7, 1.934, 10.901], [7.491, 9.409, 8.293], [9.236, 10.458, 5.207], [0.541, 7.594, 7.724], [1.175, 8.2, 11.321], [6.641, 9.567, 5.178], [3.904, 3.24, 8.385], [10.012, 4.357, 8.755], [6.483, 9.717, 9.499], [6.643, 8.289, 7.493], [4.03, 6.635, 9.537], [7.898, 4.725, 11.614], [3.638, 8.132, 10.098], [7.672, 0.173, 7.284], [10.154, 8.261, 12.057], [0.144, 10.117, 7.492], [0.609, 8.67, 5.323], [5.844, 3.1, 6.622], [0.024, 8.908, 8.572], [0.727, 7.261, 6.124], [7.322, 1.73, 5.098], [9.108, 7.146, 11.472], [1.408, 6.624, 11.364], [3.313, 5.405, 10.285], [1.306, 0.767, 5.566], [0.179, 10.134, 5.861], [3.979, 8.733, 11.595], [0.671, 2.4, 7.539], [7.546, 7.638, 11.479], [3.73, 6.478, 6.39], [7.495, 7.1, 5.364], [4.901, 1.329, 9.741], [7.357, 3.101, 6.005], [8.952, 1.894, 19.437], [6.632, 0.793, 18.398], [8.361, 5.035, 23.985], [2.135, 1.416, 20.262], [11.314, 1.311, 18.773], [9.508, -0.215, 24.413], [6.597, 3.123, 17.326], [9.835, 1.536, 22.6], [8.441, -0.26, 20.618], [11.18, 6.835, 20.751], [4.258, 3.281, 24.41], [1.861, 1.532, 22.407], [1.822, 6.784, 24.365], [2.029, -1.956, 20.27], [4.64, 6.861, 19.015], [9.51, 6.783, 24.413], [9.836, -0.17, 19.131], [7.109, 1.537, 22.4], [7.712, 4.847, 17.219], [4.71, -0.305, 18.941], [2.0, 5.166, 20.255], [8.361, 1.535, 23.986], [4.264, 6.788, 24.409], [7.068, 6.786, 24.354], [5.7, 6.787, 22.88], [5.898, -0.158, 20.693], [10.952, 6.785, 22.891], [4.263, -0.215, 24.409], [11.115, 5.197, 18.795], [4.58, 1.535, 22.592], [4.469, 7.14, 16.595], [5.868, 6.754, 20.748], [8.62, 4.47, 19.117], [4.584, 5.036, 22.6], [9.109, 6.285, 17.168], [5.7, -0.213, 22.879], [8.364, -1.966, 23.986], [1.819, -0.214, 24.368], [10.952, -0.214, 22.892], [3.114, 1.534, 23.99], [7.339, -1.97, 20.263], [1.805, 3.268, 17.486], [9.833, 5.038, 22.594], [7.064, 3.286, 24.357], [3.114, 5.035, 23.99], [7.11, 5.034, 22.398], [1.863, 5.038, 22.406], [8.434, 6.767, 20.416], [4.584, -1.962, 22.593], [6.31, 3.263, 20.689], [9.092, 3.128, 16.863], [3.118, -1.966, 23.991], [3.422, -1.969, 18.62], [7.161, 5.114, 20.306], [11.193, 3.297, 20.657], [11.211, -0.237, 20.78], [5.946, -2.019, 18.805], [1.816, 3.289, 24.358], [3.572, 1.362, 18.655], [9.506, 3.288, 24.409], [5.697, 3.284, 22.882], [7.246, 1.448, 20.306], [7.068, -0.212, 24.353], [3.249, -0.291, 20.483], [3.121, 3.334, 20.009], [10.385, 3.213, 18.693], [8.673, -1.883, 18.728], [9.836, -1.965, 22.6], [1.862, -1.966, 22.41], [7.111, -1.966, 22.4], [9.869, 6.898, 18.958], [10.948, 3.288, 22.885], [9.13, 0.4, 17.229], [7.653, 1.605, 16.85], [3.414, -1.666, 16.188], [4.691, -0.456, 16.801], [6.276, 5.582, 18.501], [0.548, 0.016, 14.343], [6.63, 5.578, 15.588], [7.318, 1.004, 11.103], [3.586, 3.356, 18.065], [0.896, 4.49, 14.906], [3.896, -1.612, 14.444], [7.457, -1.947, 16.103], [3.982, 4.469, 15.65], [3.363, 5.307, 18.572], [11.146, -1.935, 18.764], [3.218, 6.843, 20.518], [4.855, 5.93, 15.025], [4.548, 2.538, 13.286]]}, "run_times": ["melt and quench of 2 cells with the learned potential PET-MAD, 64 runs (162 atoms): 2,031 to 5,428 s each on 4 vCPUs (AMD EPYC, Intel Xeon).", "r²SCAN relaxation, 127 runs (162 atoms): 138 to 1,164 s each on 16 vCPUs (AMD EPYC, Intel Xeon).", "HSE06 single point, 4 runs (162 atoms): 661 to 1,314 s each on 16 vCPUs (AMD EPYC, Intel Xeon)."]}